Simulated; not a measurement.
{"material": "amorphous Si₅₆Al₃₇Zr₇ oxynitride with 6% N", "family": "silicate glasses and oxynitrides", "design": {"base": "Si", "second": "Al", "second_percent": 37, "third": "Zr", "third_percent": 7, "fourth": null, "fourth_percent": 0, "nitrogen": 6}, "nominal_atomic_percent": {"Al": 13.4, "N": 3.83, "O": 59.97, "Si": 20.27, "Zr": 2.53}, "method": "One cell of this glass, which learned potentials quenched from the melt and DFT then relaxed. One cell's values scatter about the glass's. Springs kept the hot anions from pairing. So fast a quench leaves more disorder than a real glass has, and the composition may really crystallise or unmix. VASP then calculated the cells in r²SCAN+rVV10 at one k-point, without spin. A learned potential proposes how the ions follow a strain or a field, and directions in which it slides are pinned. That can leave one cell's modulus a fifth too high. The moduli are Voigt's averages, an upper bound. Neighbours are counted within 1.32 times the cation's usual distance to its three nearest anions, and their means are over the cations. The mean bond length averages each kind of bond's median. The formation energy is from the elements' crystals and molecules, with no correction. The electrons' responses are plain r²SCAN's. The spectrum is of independent electrons on a finer mesh, with the empty bands raised by HSE06's shift. Tauc's line is fitted where α is 30,000 to 200,000 per cm, and no gap is given where it ends well below the cells' lowest transitions. The index is at 633 nm, from ε∞ in a finite field, with that spectrum's dispersion.", "check_against_measurements": {"summary": "Against measurements on dense films and bulk glasses of oxides and oxynitrides, this method's mean error, and its root-mean-square error in a change, were: density 1% low and 5% (45 cases); Young's modulus 18% low and 21% (29 cases); index 1% high and 3% (34 cases); dielectric constant κ 3% low and 37% (76 cases); Tauc gap 13% low and 23% (31 cases, and 1 with no value). Over amorphous materials of all sorts, they were 1% high and 2% for 50 bond lengths, and 1% high and 13% for 53 coordination numbers. No formation energy or thermal conductivity was compared.", "properties": {"density": {"bar": "met", "least_change_taken_as_resolved": "12%"}, "Young's modulus": {"bar": "missed, with an error in a change of 21% (23% among films), against a bar of 11% and 64% for predicting no change", "least_change_taken_as_resolved": "26%"}, "refractive index": {"bar": "missed, with an error in a change of 4.1% among films, against a bar of 3.5% and 19% for predicting no change", "least_change_taken_as_resolved": "7%"}, "dielectric constant κ": {"bar": "missed, with an error in a change of 37% (45% among films), against a bar of 15% and 90% for predicting no change", "least_change_taken_as_resolved": "45%"}, "Tauc gap": {"bar": "missed, with an error in a change of 23%, against a bar of 9% and 39% for predicting no change", "least_change_taken_as_resolved": "26%"}, "mean bond length": {"bar": "missed, with an error in a change of 2.7% among films, against a bar of 2% and 22% for predicting no change", "least_change_taken_as_resolved": "4%"}, "mean coordination number": {"bar": "missed, with an error in a change of 13% (15% among films), against a bar of 10% and 69% for predicting no change", "least_change_taken_as_resolved": "17%"}}}, "atoms_in_the_cell": {"Al": 14, "N": 4, "O": 61, "Si": 20, "Zr": 3}, "density_g_per_cm3": 2.985, "youngs_modulus_gpa": 108.473, "mean_coordination": 4.243, "mean_bond_length_angstrom": 1.74, "formation_energy_ev_per_atom": -2.913, "static_dielectric_constant": 6.569, "refractive_index": 1.662, "tauc_gap_ev": 5.261, "bulk_modulus_gpa": 66.439, "shear_modulus_gpa": 44.17, "electronic_dielectric_constant": 2.716, "hse06_gap_between_levels_at_gamma_ev": 4.462, "failures": [], "structure_from_the_learned_potential": {"cubic_cell_side_angstrom": 10.782, "positions_angstrom": {"Al": [[7.621, 8.993, 4.555], [7.574, 9.664, 10.653], [2.163, 4.454, 5.225], [8.998, 0.821, 4.97], [6.059, 0.298, 5.497], [4.208, 1.39, 0.674], [0.177, 2.065, 9.756], [5.013, 4.351, 3.971], [7.557, 3.192, 4.621], [0.021, 10.034, 3.72], [8.832, 3.632, 10.289], [8.326, 1.915, 7.88], [3.129, 6.197, 9.724], [3.723, 6.909, 3.401]], "N": [[4.58, 0.788, 9.754], [8.572, 5.956, 2.094], [6.23, 9.365, 9.492], [5.326, 8.072, 6.693]], "O": [[10.569, 4.405, 2.988], [0.065, 0.581, 4.844], [6.337, 10.004, 3.906], [10.612, 4.8, 7.646], [0.256, 0.475, 10.3], [2.841, 7.184, 1.952], [6.338, 5.475, 6.805], [0.281, 5.909, 0.964], [0.101, 7.714, 8.613], [4.833, 6.057, 4.738], [9.195, 2.413, 4.005], [7.438, 8.422, 1.135], [7.013, 1.181, 8.651], [0.136, 7.4, 6.007], [4.611, 2.98, 1.29], [7.286, 1.459, 4.985], [9.065, 9.885, 4.044], [4.17, 8.994, 0.269], [2.414, 1.378, 0.743], [8.857, 4.512, 5.153], [2.2, 7.522, 10.338], [10.457, 8.878, 0.326], [2.402, 4.512, 6.951], [9.293, 2.275, 9.267], [2.381, 7.926, 6.89], [4.497, 0.62, 4.41], [10.695, 3.527, 10.771], [8.248, 7.223, 7.5], [8.246, 4.75, 9.14], [2.256, 0.975, 3.295], [6.712, 4.107, 3.194], [8.764, 9.26, 9.241], [0.665, 9.863, 7.24], [1.235, 8.883, 4.164], [7.979, 3.471, 0.979], [6.595, 5.794, 0.827], [1.097, 2.546, 8.309], [2.139, 6.205, 4.49], [4.115, 5.241, 10.719], [9.439, 1.277, 6.708], [0.665, 3.521, 5.196], [0.153, 0.119, 2.073], [3.987, 6.57, 8.329], [4.23, 8.661, 3.527], [8.615, 0.047, 0.687], [4.721, 0.183, 1.899], [2.197, 4.124, 1.253], [2.1, 9.611, 1.516], [7.158, 7.34, 4.878], [5.197, 3.044, 8.012], [5.808, 3.508, 5.349], [3.706, 9.317, 8.493], [8.91, 6.933, 10.366], [7.637, 3.339, 7.033], [4.208, 5.169, 2.629], [7.47, 9.962, 6.104], [3.4, 3.297, 4.382], [1.687, 4.925, 9.527], [2.498, 1.387, 5.923], [10.589, 6.967, 3.434], [5.196, 0.615, 6.975]], "Si": [[1.859, 0.374, 1.825], [10.205, 5.848, 2.357], [3.831, 4.38, 1.221], [6.072, 3.845, 6.933], [3.874, 7.983, 7.587], [7.401, 4.715, 1.797], [3.159, 1.599, 4.492], [2.802, 8.31, 0.825], [0.901, 7.362, 4.553], [1.043, 4.662, 0.307], [5.426, 1.379, 8.384], [0.834, 8.249, 7.251], [9.829, 8.143, 9.775], [5.913, 6.798, 5.779], [10.089, 3.727, 4.371], [4.641, 9.822, 9.729], [4.854, 10.106, 3.232], [7.839, 6.912, 0.844], [1.259, 4.204, 8.016], [10.161, 10.462, 0.595]], "Zr": [[8.702, 5.34, 7.363], [0.743, 0.935, 6.677], [7.129, 8.834, 7.762]]}}, "structure_relaxed_by_dft": {"cubic_cell_side_angstrom": 10.769, "positions_angstrom": {"Al": [[7.624, 8.977, 4.538], [7.558, 9.649, 10.657], [2.164, 4.45, 5.214], [8.988, 0.817, 4.963], [6.058, 0.29, 5.487], [4.2, 1.398, 0.671], [0.195, 2.052, 9.758], [5.012, 4.352, 3.968], [7.545, 3.184, 4.601], [0.036, 10.025, 3.723], [8.838, 3.624, 10.276], [8.324, 1.918, 7.874], [3.121, 6.186, 9.698], [3.715, 6.897, 3.398]], "N": [[4.572, 0.786, 9.744], [8.552, 5.952, 2.093], [6.223, 9.342, 9.488], [5.318, 8.087, 6.675]], "O": [[10.552, 4.395, 2.972], [0.073, 0.587, 4.841], [6.333, 9.984, 3.892], [10.609, 4.788, 7.613], [0.265, 0.454, 10.289], [2.806, 7.177, 1.964], [6.338, 5.48, 6.801], [0.264, 5.912, 0.948], [0.094, 7.686, 8.614], [4.827, 6.052, 4.739], [9.187, 2.4, 3.987], [7.403, 8.419, 1.161], [7.008, 1.171, 8.627], [0.125, 7.379, 5.999], [4.609, 2.984, 1.293], [7.273, 1.463, 4.983], [9.066, 9.869, 4.03], [4.177, 8.965, 0.281], [2.404, 1.4, 0.735], [8.842, 4.5, 5.136], [2.194, 7.511, 10.318], [10.431, 8.852, 0.345], [2.418, 4.498, 6.937], [9.297, 2.263, 9.258], [2.371, 7.914, 6.885], [4.495, 0.612, 4.404], [10.69, 3.516, 10.762], [8.242, 7.238, 7.508], [8.265, 4.752, 9.128], [2.254, 0.976, 3.288], [6.697, 4.093, 3.185], [8.756, 9.268, 9.238], [0.627, 9.838, 7.233], [1.251, 8.878, 4.173], [7.983, 3.461, 0.979], [6.565, 5.781, 0.836], [1.108, 2.546, 8.313], [2.142, 6.194, 4.492], [4.107, 5.24, 10.699], [9.427, 1.289, 6.692], [0.671, 3.511, 5.186], [0.154, 0.121, 2.075], [3.985, 6.555, 8.305], [4.22, 8.646, 3.521], [8.601, 0.051, 0.693], [4.71, 0.189, 1.89], [2.193, 4.133, 1.257], [2.099, 9.612, 1.496], [7.161, 7.328, 4.876], [5.186, 3.031, 7.998], [5.807, 3.516, 5.346], [3.696, 9.301, 8.497], [8.859, 6.938, 10.356], [7.632, 3.342, 7.043], [4.208, 5.176, 2.627], [7.479, 9.956, 6.076], [3.402, 3.293, 4.37], [1.684, 4.923, 9.509], [2.496, 1.384, 5.92], [10.586, 6.965, 3.423], [5.19, 0.586, 6.968]], "Si": [[1.854, 0.385, 1.815], [10.188, 5.844, 2.35], [3.827, 4.387, 1.222], [6.07, 3.847, 6.932], [3.87, 7.977, 7.575], [7.392, 4.704, 1.792], [3.157, 1.598, 4.487], [2.794, 8.295, 0.825], [0.906, 7.354, 4.547], [1.039, 4.667, 0.305], [5.416, 1.369, 8.372], [0.821, 8.226, 7.248], [9.805, 8.127, 9.769], [5.906, 6.798, 5.774], [10.081, 3.713, 4.357], [4.637, 9.806, 9.729], [4.847, 10.092, 3.223], [7.802, 6.908, 0.858], [1.267, 4.196, 7.999], [10.145, 10.442, 0.602]], "Zr": [[8.697, 5.347, 7.346], [0.74, 0.93, 6.679], [7.123, 8.849, 7.759]]}}, "run_times": ["melt and quench on the learned potential PET-MAD-S 1.6, 6 runs (97 to 102 atoms): 5,489 to 7,896 s each on 4 vCPUs (AMD EPYC).", "r²SCAN+rVV10 relaxation in VASP, 6 runs (97 to 102 atoms): 290 to 812 s each on 16 vCPUs (AMD EPYC, Intel Xeon).", "r²SCAN response to a field in VASP, 4 runs (97 to 102 atoms): 696 to 1,567 s each on 16 vCPUs (AMD EPYC, Intel Xeon).", "r²SCAN+rVV10 force constants in VASP, 4 runs (97 to 102 atoms): 381 to 509 s each on 16 vCPUs (AMD EPYC, Intel Xeon).", "r²SCAN+rVV10 elastic constants in VASP, 6 runs (97 to 102 atoms): 522 to 974 s each on 16 vCPUs (AMD EPYC, Intel Xeon).", "HSE06 levels in VASP, 4 runs (97 to 102 atoms): 92 to 144 s each on 16 vCPUs (AMD EPYC, Intel Xeon).", "r²SCAN optical spectrum in VASP, 4 runs (97 to 102 atoms): 427 to 615 s each on 16 vCPUs (AMD EPYC, Intel Xeon).", "r²SCAN response to a field in VASP (again, by damped steps, as the Born charges had missed their sum rule) (102 atoms): 1,159 s on 16 vCPUs (Intel Xeon)."]}